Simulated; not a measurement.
{"formula": "K3CaCe2S6", "space_group": "C2/m", "property": "orbital make-up of the electronic states", "method": {"name": "r²SCAN+rVV10, with Löwdin's projections of the states", "program": "our DFT code", "known_error": "In our tests on 61 crystals, our DFT code and VASP agreed within 0.05 eV on a centre and 1 point on a share nine times in ten, but another choice of orbitals often changes a share by 10 to 60% of itself, and typically moves a centre by 0.1 eV, or by 0.3 for an early metal's d and 0.7 for a metal's p."}, "notes": ["Our DFT code projects the states on free atoms' orbitals, made orthogonal by Löwdin's method, and our own script averages over energy, so counts and shares are approximate.", "A shell's centre is the mean energy of the middle 80% of its filled states, over all its element's atoms, and its marks are the means around their 10% and 90% points. Its count includes its share of the bonds, so a formally empty shell has one too.", "Energies are from the Fermi level, and states are counted down to −12 eV, or −17 for K 3p, Ce 5d and S 3p. A shell may have gaps between its marks, so its centre is a mean and needn't be a level. Weight in a distant band can pull a mark far out, and the centre too.", "Densities of states are of both spins, and are converged to about 5%, except beside narrow peaks and in dips. Those at the Fermi level are averaged over about 0.1 eV, so beside a steep edge they take in its tail.", "The empty d shell of K isn't projected on, though those of Ca, Sr and Ba are. So the other atoms' figures take in part of that weight, and can read up to about a fifth higher than they would beside one of those three.", "Most metals' empty p shells aren't projected on, so their neighbours' counts and shares take in part of that weight.", "The empty d shell of Ca is projected on for the shares, and not for the counts.", "The d shells of Ca and Ce are wide enough to take in part of the neighbours' states, so their weight in the filled states and at the Fermi level can be too high.", "These states are calculated without spin–orbit coupling, which would split Ce 4f.", "The remaining notes are on the crystal's structure and ground state.", "r²SCAN leaves the 4f electron of trivalent Ce at the Fermi level, which can make an insulator a metal. A partly filled 4f shell has several states in r²SCAN, and a calculation can end in one that is up to 0.1 eV per atom above the lowest.", "r²SCAN+rVV10 can give a metal moments that are too large, or that the real one lacks, and can choose the wrong order."], "caution": "The crystal's structure or ground state is in some doubt; see the notes after the results.", "values": {"filled_shells": {"K 3p": {"electrons_per_atom": 6.0, "centre_eV": -13.74, "lower_mark_eV": -13.9, "upper_mark_eV": -13.5}, "Ce 5d": {"electrons_per_atom": 2.0, "centre_eV": null, "lower_mark_eV": null, "upper_mark_eV": -2.2}, "Ce 4f": {"electrons_per_atom": 1.1, "centre_eV": -0.91, "lower_mark_eV": -2.2, "upper_mark_eV": 0.0}, "S 3p": {"electrons_per_atom": 4.9, "centre_eV": -2.33, "lower_mark_eV": -3.2, "upper_mark_eV": -1.6}}, "states_at_the_fermi_level_per_eV_per_atom": 0.89, "mean_states_per_eV_per_atom_in_ranges_from_the_fermi_level": {"−1.5 to 0 eV": 0.12, "−0.3 to 0 eV": 0.28, "0 to 0.3 eV": 0.27, "0 to 1.5 eV": 1.36}, "shares_at_the_fermi_level_percent": {"Ce 4f": 99}, "states_at_the_fermi_level_per_eV_per_atom_of_its_element": {"Ca 3d": 0.007, "Ce 5d": 0.005, "Ce 4f": 5.33, "S 3p": 0.004}}, "structure": {"cell": {"a": 7.174, "b": 12.417, "c": 7.617, "beta": 108.27}, "sites": [["K", "2a", 0, 0, 0], ["K", "4g", 0, 0.3364, 0], ["Ca", "2d", 0, 0.5, 0.5], ["Ce", "4h", 0, 0.1671, 0.5], ["S", "4i", 0.2277, 0, 0.706], ["S", "8j", 0.2395, 0.3292, 0.7067]], "relaxed_in": "r²SCAN+rVV10", "starting_structure": "a calculated one from the Alexandria database"}, "ground_state": {"method": "r²SCAN+rVV10", "program": "our DFT code", "energy_above_hull_meV_per_atom": 0, "magnetic_order": "antiferromagnetic", "kind_of_order_is_decided_in_this_method": false}, "notes_on_the_results": {"notes": ["Part of Ce 5d lies far down, among the s bands, which pull its lower mark down to −12.0 eV, and can pull its centre too, which comes out at −3.89 eV, so neither is given as a value.", "Within 1.5 eV of the Fermi level the density of states, per eV and atom and averaged over about 0.1 eV, is highest (4.65) at +1.20 eV. It stays above half of that from +1.07 to +1.38 eV. Unaveraged, it is under 0.002, as in a gap or a very light band, from about −1.38 to −0.08 eV.", "The remaining notes are on the crystal's structure and ground state.", "The magnetic order is undecided, since the states that were compared may fill their orbitals differently.", "The ground state's Fermi level lies less than 0.1 eV above a gap of about 1.3 eV, with 2 electrons between them for every 24 atoms, and less than 0.1 eV below a gap of about 0.6 eV, with 2 holes between them for every 24 atoms."]}, "run_times": {"this_property": ["Our DFT code, r²SCAN+rVV10 single point with density of states, 2 runs (24 atoms, 100 k-points, 480-point k-mesh for the density of states, spin-polarised): 4.2 to 6.2 min each on 16 vCPUs.", "Of these, the runs added for the analysis of the shells (methods run: r²SCAN+rVV10) used 67 vCPU-minutes.", "Of these, the runs added for the analysis of the Fermi level (methods run: r²SCAN+rVV10) used 1.7 vCPU-hours.", "A calculation may also rest on runs that weren't added for it."]}}